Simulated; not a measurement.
{"formula": "Lu(OH)3", "space_group": "R-3", "property": "spin–orbit splittings at the band edges", "method": {"name": "r²SCAN with spin–orbit coupling", "program": "dft", "known_error": "In our tests on 11 semiconductors with no atom heavier than tellurium, r²SCAN's split-off energies were typically 5% under the measured ones (in Carrier and Wei, arXiv:cond-mat/0403409), while its gaps are usually too narrow, and its spin splittings have had only one test against measurement (Sakano et al., arXiv:1205.3005)."}, "notes": ["The bands, and so the gap, were made self-consistent with spin–orbit coupling, with no atom moved.", "The crystal has an inversion, which with time reversal keeps every level twofold, so no band's spins are split.", "r²SCAN puts lutetium's filled 4f level too high, so it may form the valence top here or mix into it, where a real crystal's doesn't.", "Coordinates of k are in the reciprocal axes of the conventional cell.", "The remaining notes are on the crystal's structure and ground state.", "The gap in r²SCAN is typically 20 to 30% too narrow, by our tests."], "structure": {"cell": {"a": 11.621, "c": 7.023}, "sites": [["Lu", "3a", 0, 0, 0], ["Lu", "9e", 0.5, 0, 0], ["O", "18f", 0.0053, 0.1606, 0.1804], ["O", "18f", 0.0534, 0.2757, 0.6054], ["H", "18f", 0.0217, 0.597, 0.6468], ["H", "18f", 0.0751, 0.8806, 0.7397]], "relaxed_in": "r²SCAN", "starting_structure": "a calculated one from the Materials Project"}, "values": {"r²SCAN_gap_without_the_coupling_eV": 5.11, "r²SCAN_gap_with_the_coupling_eV": 4.84, "valence_top_at": "zone-boundary point k = (0, 1, 0.5)", "conduction_bottom_at": "Γ", "valence_spin_splitting_meV": 0, "valence_spin_splitting_coefficient_α_eV_Å": 0, "conduction_spin_splitting_meV": 0, "conduction_spin_splitting_coefficient_α_eV_Å": 0}, "ground_state": {"method": "r²SCAN", "program": "dft", "energy_above_hull_meV_per_atom": 0, "magnetic_order": "none"}, "notes_on_the_results": {"notes": ["Without the coupling, neither edge is a threefold level that lies clear of the other bands, so no split-off energy is given."]}, "run_times": {"this_property": ["r²SCAN+SOC single point with band energies (28 atoms, 32 k-points, with a search for the band edges over many further k-points): 22 s on 16 vCPUs (Intel Xeon)."]}}